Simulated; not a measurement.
{"formula": "MgCdSe2", "space_group": "Cm", "property": "Seebeck coefficient against doping and temperature", "of": {"carriers": "holes"}, "method": {"name": "Boltzmann equation at a constant relaxation time, on r²SCAN's bands with spin–orbit coupling and without rVV10", "program": "The DFT code and BoltzTraP2 26.3.1", "known_error": "In our only tests with gaps over 1 eV in r²SCAN, on three oxides and TiCoSb, whose gaps reach 2.2 eV, it fell short of all 14 measured coefficients, typically by a third."}, "notes": ["BoltzTraP2 interpolated the bands from 175 k-points that symmetry leaves distinct, and misses further points near the edges by about 1 meV.", "Each mass is that of one parabolic band with as many holes and the same conductivity or Seebeck coefficient.", "The values without an axis are for grains of all orientations side by side. In so low a symmetry the axes are the conductivity's principal ones, which are found anew at each doping and temperature.", "While one sign of carrier conducts, the coefficient depends on how the relaxation time changes with energy, and not on its length. The second set of values has scattering in proportion to the density of states, which in doped crystals missed measurements by more, nearly always falling short, and sometimes had the wrong sign.", "Doping only moves the Fermi level in the static crystal's bands, which is crude at 10²¹ per cm³. Phonon drag and polarons are left out, and whether the crystal can be so doped or so heated isn't calculated.", "The remaining notes are on the crystal's structure and ground state.", "The gap in r²SCAN+rVV10 is typically 20 to 30% too narrow, by our tests."], "caution": "Some of these results are doubtful; see the notes after them.", "values": {"net_doping_per_cm3": [1e+18, 1e+19, 1e+20, 1e+21], "seebeck_coefficient_microvolt_per_K": {"300 K": [541, 347, 176, 54], "600 K": [652, 455, 263, 104], "900 K": [713, 515, 320, 146]}, "seebeck_coefficient_with_scattering_by_density_of_states_microvolt_per_K": {"300 K": [436, 247, 110, 18], "600 K": [568, 372, 190, 49], "900 K": [634, 436, 244, 82]}, "seebeck_coefficient_by_axis_microvolt_per_K": {"best conducting": {"300 K": [527, 334, 168, 62], "600 K": [642, 445, 273, 117], "900 K": [727, 529, 334, 160]}, "second": {"300 K": [542, 348, 179, 51], "600 K": [661, 464, 255, 98], "900 K": [703, 505, 310, 137]}, "third": {"300 K": [568, 371, 186, 46], "600 K": [655, 457, 262, 92], "900 K": [706, 508, 311, 133]}}, "conductivity_over_relaxation_time_1e18_per_ohm_m_s": {"300 K": [0.023, 0.22, 2.1, 18], "600 K": [0.02, 0.2, 1.9, 17], "900 K": [0.018, 0.18, 1.8, 16]}, "conductivity_over_relaxation_time_by_axis_1e18_per_ohm_m_s": {"best conducting": {"300 K": [0.028, 0.28, 2.5, 22], "600 K": [0.023, 0.23, 2.2, 21], "900 K": [0.021, 0.21, 2.1, 20]}, "second": {"300 K": [0.025, 0.24, 2.3, 19], "600 K": [0.022, 0.22, 2.2, 18], "900 K": [0.02, 0.19, 1.9, 16]}, "third": {"300 K": [0.015, 0.15, 1.5, 13], "600 K": [0.015, 0.14, 1.4, 12], "900 K": [0.013, 0.13, 1.3, 11]}}, "fermi_level_below_the_valence_band_top_eV": {"300 K": [-0.09, -0.03, 0.05, 0.21], "600 K": [-0.25, -0.13, 0.0, 0.19], "900 K": [-0.44, -0.26, -0.07, 0.16]}, "conductivity_mass_in_electron_masses": {"300 K": [1.2, 1.3, 1.3, 1.6], "600 K": [1.4, 1.4, 1.4, 1.7], "900 K": [1.6, 1.6, 1.6, 1.8]}, "seebeck_mass_in_electron_masses": {"300 K": [1.4, 1.5, 1.7, 1.8], "600 K": [1.7, 1.7, 1.8, 1.9], "900 K": [1.8, 1.8, 1.8, 2.0]}, "highest_power_factor_over_relaxation_time_1e10_W_per_m_K2_s": {"300 K": 7.1, "600 K": 19, "900 K": 33}, "doping_at_that_power_factor_per_cm3": {"300 K": 2e+20, "600 K": 6e+20, "900 K": 1e+21}, "seebeck_coefficient_at_that_power_factor_microvolt_per_K": {"300 K": 125, "600 K": 138, "900 K": 146}, "gap_of_these_bands_eV": 2.0}, "structure": {"cell": {"a": 15.682, "b": 4.265, "c": 7.363, "beta": 117.87}, "sites": [["Mg", "2a", 0, 0, 0], ["Mg", "2a", 0.2528, 0, 0.5879], ["Cd", "2a", 0.5027, 0, 0.5003], ["Cd", "2a", 0.7496, 0, 0.081], ["Se", "2a", 0.0674, 0, 0.392], ["Se", "2a", 0.3123, 0, 0.3175], ["Se", "2a", 0.5588, 0, 0.899], ["Se", "2a", 0.814, 0, 0.8071]], "relaxed_in": "r²SCAN+rVV10", "starting_structure": "a calculated one from the Alexandria database"}, "ground_state": {"method": "r²SCAN+rVV10", "program": "dft", "energy_above_hull_meV_per_atom": 12, "magnetic_order": "none"}, "notes_on_the_results": {"notes": ["The bands have a gap of 2.00 eV, against a gap of 2.11 eV without spin–orbit coupling.", "Within 0.3 eV of their top, the valence bands have maxima at Γ (one valley) and at Γ (one valley, 0.04 eV lower).", "The highest power factor is sought among the dopings of 10¹⁷ to 10²¹ per cm³ that give the coefficient the carriers' own sign, and leave the Fermi level within 0.5 eV of the gap. At 900 K it is still rising at one of those limits."]}, "run_times": {"this_property": ["r²SCAN single point, 2 runs (8 atoms): 11 s (48 k-points) and 26 s (200 k-points) on 4 vCPUs (AMD EPYC).", "r²SCAN single point with band energies, 2 runs (8 atoms, 48 k-points): 12 s (bands at 5 k-points) and 23 s (bands at 91 k-points) on 4 vCPUs (AMD EPYC).", "r²SCAN+SOC single point with band energies, 4 runs (8 atoms, 48 k-points): from 13 s (bands at 48 k-points) to 61 s (bands at 88 k-points) on 16 vCPUs, summing to 2.2 min.", "BoltzTraP2, band interpolation and Boltzmann transport (8 atoms, 16 bands, 175 irreducible k-points): 26 s on 4 vCPUs (AMD EPYC).", "BoltzTraP2, band interpolation and search for valleys (8 atoms, 16 bands, 175 irreducible k-points): 17 s on 4 vCPUs (AMD EPYC).", "Together these used 42 vCPU-minutes."]}}